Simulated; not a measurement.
{"formula": "InAs", "space_group": "F-43m", "property": "the optical frequencies, with the atoms that move in each", "method": {"name": "lattice dynamics at Γ, starting from the crystal as relaxed in rVV10", "program": "VASP 6.6.1", "run_in": "rVV10", "as_run": ["VASP calculated the vibrations at Γ from displacements in rVV10, for the relaxed crystal."], "in_general": "The harmonic frequencies at the zone centre of the primitive cell are calculated in the ground state's own method and magnetic order, for a metal or an insulator. They leave out the longitudinal shift, anharmonicity and the rest of the zone, so they can't show that a crystal is stable. Against 15 or more crystals' measurements, r²SCAN's and HSE06's highest frequency was typically 2 or 3% off, more if soft. Our DFT code gives the force constants, or VASP the forces on displaced atoms, from which our own scripts take them. The scripts impose the crystal's symmetry and the acoustic sum rule, and find the modes."}, "notes": ["VASP calculated the vibrations at Γ from displacements in rVV10, for the relaxed crystal."], "structure": {"cell": {"a": 6.217}, "sites": [["In", "4a", 0, 0, 0], ["As", "4c", 0.25, 0.25, 0.25]], "relaxed_in": "rVV10", "starting_structure": "a measured one from the Crystallography Open Database"}, "values": {"lowest_optical_vibration_at_Γ_in_cm⁻¹": 198, "highest_vibration_at_Γ_without_the_longitudinal_shift_in_cm⁻¹": 198}, "notes_on_the_results": {"notes": ["Optical vibrations at Γ in cm⁻¹: 198 (×3). Its kinetic energy is 61% As and 39% In.", "Each element's frequency in cm⁻¹, if one of its atoms moved in every primitive cell, all in step, with the other atoms held, as a root mean square over sites and directions: In 124 and As 154. The root mean square of all the frequencies at Γ, with the three acoustic ones as zero, is 140 cm⁻¹."]}, "run_times": {"this_calculation": ["VASP, rVV10 forces in one displaced cell for Γ phonons, 2 runs (2 atoms, 15×15×15 k-mesh): 2.4 to 3.0 min each on 16 vCPUs (AMD EPYC)."]}}